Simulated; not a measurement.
{"material": "amorphous SiO₂/largely crystalline HfO₂ with an oxide layer of 75% Pr and 25% Ba", "family": "dipole layers between amorphous silica and largely crystalline hafnia", "design": {"dopant": "Ba", "codopant": "Pr", "share": 75}, "added_cations_1e14_per_cm2": {"Ba": 1.81, "Pr": 5.44}, "method": "Learned potentials made this structure. NEP89 quenched the two films, and PET-MAD relaxed them, and then, with every mass set to 25 u, melted the middle of the stack at 5000 K, held it at 3200 K for 4.5 ps, cooled it to 1400 K in 9 ps and then to 100 K, and relaxed it. r²SCAN in our DFT code at 500 eV (PAW, Γ point, dipole correction) then relaxed it for up to 12 steps, towards 0.12 eV/Å. Atoms tagged 0 stayed where the potentials put them, and those tagged 2 moved as one body. The undoped stacks' and crystalline oxides' values were calculated beforehand in our DFT code, with the same PAW files. A threshold shift is the vacuum step of a blank, which is the same stack with a layer of HfO₂, less this stack's. The learned potential is poor for open 4f shells, so it melted La in place of Pr, and only the DFT relaxation tells the two apart. There Pr is trivalent, with its 4f electrons held in the core, so their levels are left out of the gap.", "check_against_measurements": "This method missed its check: for six elements, differences between mean shifts were 0.32 V off, where 0.25 was allowed and predicting no change gives 0.44. That supports a large change's direction, and not its size. The other quantities are unchecked. No measured shift was compared for Ba. No measured shift was compared for Pr.", "limits": "There is no silicon channel, gate metal or fixed charge, and the layer was put at the interface by hand. The potentials have no explicit long-range electrostatics. PET-MAD's energies favour large dipoles more than r²SCAN's do, so it probably exaggerates differences between layers. The slab's free faces can set its gap. The melt's height is fixed by an assumed volume for each oxide, which the added thickness mostly repeats.", "note": "This is one small glass. Its step scatters from glass to glass by 0.6 to 1.2 V, depending on the layer, so only the mean of many is a prediction. A state's shares are as our DFT code divides it among the atoms, and another division would give other shares.", "caution": "Some of these results are doubtful; see the notes after them.", "zero_of_the_shifts": "The blank only adds HfO₂ to HfO₂, which should shift nothing, yet its vacuum step lies 0.26 ± 0.05 V from that of the stack with no layer, for an unknown cause. So the zero of these shifts is unsure by about that much, and those from the blank were mostly more negative than the measured ones.", "threshold_shift_of_all_cells_V": {"mean": -0.905, "standard_error": 0.081, "cells": 128, "mean_from_the_stack_with_no_layer": -0.641}, "r2SCAN": {"vacuum_step_hafnia_less_silica_eV": -2.12, "slab_gap_eV": 3.501, "highest_filled_state_shares": {"O": 0.94, "Si": 0.04, "Hf": 0.0, "Ba": 0.0, "Pr": 0.01}, "lowest_empty_state_shares": {"O": 0.43, "Si": 0.01, "Hf": 0.52, "Ba": 0.01, "Pr": 0.03}, "threshold_shift_V": 0.575, "largest_force_left_eV_per_angstrom": 0.078, "dopants": {"Ba": {"effective_coordination_number": 5.73, "oxygen_bond_angstrom": 2.718, "share_of_its_oxygens_on_Si": 0.82, "share_of_its_oxygens_on_Hf": 0.27}, "Pr": {"effective_coordination_number": 5.25, "oxygen_bond_angstrom": 2.399, "share_of_its_oxygens_on_Si": 0.75, "share_of_its_oxygens_on_Hf": 0.36}}, "Si_O_Si_bridges": 37, "oxygens_on_one_Si": 22, "O_O_bonds": 0}, "structure_from_the_learned_potentials": {"cell_angstrom": [10.5, 10.5, 30.0], "elements": "O Si Si Si O O O Si O O O O O O O Si O O Si Si O O Si O O Si O O Si O Si O Si O Si O O O Si O O O O O Si Si O O O Si O O O O Si O O Si O O O O O Si O Si O Si Si Si O O O O O Hf O Hf O O Hf Hf Hf Hf Hf O O O Hf O O O O Hf O Hf O O O O O O O O O O O O O Hf O Hf Hf O Hf Hf O O O O Hf Hf O O O Hf O O Hf O Hf Hf Hf O O O Hf O O O O Hf O O O Ba O O O Ba O Pr O O Pr O Pr O O Pr O Pr Pr", "tags": "1110101001101010110001001000111010000111111011110110101010000101001110101111211111112121212222212212122212221221222111112111222111222211221221211111111111111111111", "positions_angstrom": [[10.129, 5.38, 10.503], [7.051, 8.398, 10.566], [2.273, 10.121, 13.368], [6.634, 8.382, 7.652], [1.134, 0.578, 10.091], [3.826, 2.789, 8.967], [6.93, 7.971, 14.088], [9.465, 2.589, 8.42], [0.504, 2.255, 7.956], [5.755, 10.334, 14.169], [1.557, 7.282, 10.251], [0.215, 10.23, 7.913], [8.595, 8.265, 10.755], [9.564, 5.928, 6.232], [7.291, 2.851, 13.322], [0.152, 10.073, 6.278], [9.262, 2.431, 10.008], [6.556, 4.506, 11.575], [8.408, 1.641, 5.983], [4.251, 2.934, 7.427], [5.741, 6.997, 7.654], [2.546, 2.845, 13.691], [5.97, 5.375, 7.575], [7.142, 5.053, 6.511], [4.227, 5.071, 10.42], [5.689, 0.572, 6.245], [8.088, 7.968, 7.109], [10.138, 7.206, 8.543], [9.952, 9.459, 13.928], [2.932, 0.674, 12.316], [5.837, 5.364, 10.39], [8.391, 1.663, 7.618], [9.358, 5.195, 16.99], [6.766, 9.087, 9.094], [2.854, 0.858, 6.291], [1.548, 0.157, 5.618], [4.211, 0.313, 5.575], [6.453, 9.294, 11.842], [0.696, 6.117, 9.575], [5.137, 4.524, 13.792], [2.482, 8.564, 13.089], [6.154, 6.95, 10.67], [2.5, 3.161, 11.121], [4.683, 4.481, 7.128], [6.926, 9.403, 13.412], [1.069, 3.524, 14.146], [0.921, 4.949, 13.411], [8.411, 10.161, 13.752], [3.076, 2.492, 6.366], [5.941, 3.544, 12.802], [1.864, 4.908, 9.166], [6.43, 4.784, 9.01], [0.658, 10.489, 13.439], [9.149, 4.119, 8.023], [6.539, 4.522, 17.469], [2.651, 0.53, 7.901], [1.497, 3.724, 15.743], [9.586, 7.378, 7.009], [9.504, 0.503, 5.584], [8.792, 3.213, 5.584], [6.974, 1.133, 5.394], [4.808, 2.487, 12.26], [6.045, 9.573, 6.739], [3.197, 2.271, 12.289], [5.433, 1.809, 7.282], [8.686, 4.574, 6.529], [10.22, 9.102, 15.488], [4.568, 10.112, 15.312], [3.06, 4.016, 9.843], [1.196, 0.878, 8.535], [4.712, 8.577, 15.846], [10.424, 8.464, 6.112], [7.242, 0.885, 17.486], [1.643, 10.317, 20.118], [1.424, 7.882, 20.848], [6.925, 4.412, 20.624], [10.138, 1.381, 22.791], [3.443, 4.652, 20.54], [10.434, 8.217, 18.743], [8.281, 2.702, 20.953], [5.438, 10.499, 18.24], [10.208, 4.037, 20.494], [10.335, 9.279, 20.47], [6.734, 8.957, 20.488], [6.638, 5.16, 24.179], [3.545, 9.091, 18.156], [4.89, 9.112, 24.544], [6.744, 0.369, 19.996], [4.89, 7.744, 23.073], [5.211, 5.492, 17.425], [3.134, 3.91, 22.593], [6.638, 6.628, 22.785], [10.142, 3.91, 22.596], [10.138, 5.159, 24.182], [3.136, 1.381, 22.788], [0.633, 2.758, 17.342], [4.885, 3.863, 24.544], [1.391, 9.109, 24.545], [8.643, 5.309, 20.495], [10.137, 6.629, 22.789], [6.266, 8.712, 18.5], [1.39, 3.862, 24.556], [1.387, 1.052, 24.606], [8.388, 1.055, 24.605], [1.333, 2.596, 20.998], [8.384, 6.307, 24.603], [6.645, 3.908, 22.596], [4.889, 1.053, 24.598], [2.036, 1.437, 17.975], [4.889, 2.494, 23.072], [6.646, 9.157, 22.59], [2.786, 1.748, 19.878], [1.387, 7.744, 23.07], [1.387, 6.306, 24.603], [8.389, 7.746, 23.071], [3.856, 7.197, 17.19], [6.419, 3.542, 16.204], [4.422, 2.8, 20.871], [5.255, 5.424, 20.531], [6.815, 3.548, 18.78], [10.138, 10.406, 24.176], [3.21, 8.888, 20.206], [4.201, 0.249, 19.855], [3.197, 6.749, 19.219], [3.14, 6.63, 22.789], [6.64, 10.409, 24.175], [10.14, 9.158, 22.589], [9.437, 0.092, 19.345], [8.188, 1.564, 19.147], [8.497, 8.21, 20.913], [1.387, 2.497, 23.08], [8.39, 2.498, 23.078], [3.137, 10.405, 24.175], [8.393, 3.864, 24.554], [10.22, 2.711, 13.824], [10.293, 1.229, 16.529], [3.137, 5.158, 24.18], [6.642, 1.38, 22.785], [2.916, 3.629, 18.909], [4.89, 6.306, 24.606], [8.392, 9.112, 24.546], [1.168, 6.657, 18.987], [3.137, 9.157, 22.588], [3.424, 6.125, 15.469], [10.15, 8.132, 13.076], [7.914, 8.146, 16.485], [9.919, 2.737, 18.971], [9.326, 3.681, 16.464], [9.714, 6.316, 15.933], [4.64, 7.037, 13.204], [4.757, 0.71, 16.477], [4.04, 3.926, 15.722], [10.494, 5.139, 18.2], [3.011, 10.4, 14.832], [9.295, 3.778, 11.74], [1.822, 7.328, 17.092], [8.217, 1.991, 15.315], [7.825, 5.568, 17.492], [4.946, 8.155, 20.972], [0.229, 9.012, 10.682], [1.325, 5.246, 20.498], [1.13, 9.89, 17.277], [1.068, 6.877, 14.624]]}, "structure_after_r2SCAN": {"cell_angstrom": [10.5, 10.5, 30.0], "elements": "O Si Si Si O O O Si O O O O O O O Si O O Si Si O O Si O O Si O O Si O Si O Si O Si O O O Si O O O O O Si Si O O O Si O O O O Si O O Si O O O O O Si O Si O Si Si Si O O O O O Hf O Hf O O Hf Hf Hf Hf Hf O O O Hf O O O O Hf O Hf O O O O O O O O O O O O O Hf O Hf Hf O Hf Hf O O O O Hf Hf O O O Hf O O Hf O Hf Hf Hf O O O Hf O O O O Hf O O O Ba O O O Ba O Pr O O Pr O Pr O O Pr O Pr Pr", "tags": "1110101001101010110001001000111010000111111011110110101010000101001110101111211111112121212222212212122212221221222111112111222111222211221221211111111111111111111", "positions_angstrom": [[10.158, 5.348, 10.469], [7.024, 8.421, 10.56], [2.162, 10.402, 13.319], [6.634, 8.382, 7.652], [1.13, 0.564, 10.086], [3.826, 2.789, 8.967], [6.843, 8.266, 14.093], [9.465, 2.589, 8.42], [0.504, 2.255, 7.956], [5.609, 10.595, 14.0], [1.551, 7.275, 10.275], [0.215, 10.23, 7.913], [8.538, 8.15, 10.752], [9.564, 5.928, 6.232], [7.2, 3.071, 13.332], [0.152, 10.073, 6.278], [9.229, 2.396, 9.994], [6.555, 4.63, 11.532], [8.408, 1.641, 5.983], [4.251, 2.934, 7.427], [5.741, 6.997, 7.654], [2.51, 3.087, 13.671], [5.97, 5.375, 7.575], [7.142, 5.053, 6.511], [4.204, 5.124, 10.347], [5.689, 0.572, 6.245], [8.088, 7.968, 7.109], [10.138, 7.206, 8.543], [9.868, 9.838, 13.825], [2.937, 0.892, 12.31], [5.797, 5.442, 10.342], [8.391, 1.663, 7.618], [9.235, 5.652, 16.878], [6.766, 9.087, 9.094], [2.854, 0.858, 6.291], [1.548, 0.157, 5.618], [4.211, 0.313, 5.575], [6.447, 9.425, 11.766], [0.712, 6.116, 9.563], [5.065, 4.829, 13.696], [2.354, 8.839, 13.072], [6.045, 7.031, 10.652], [2.444, 3.296, 11.081], [4.683, 4.481, 7.128], [6.843, 9.658, 13.343], [1.062, 3.874, 14.068], [1.087, 5.319, 13.392], [8.298, 10.484, 13.695], [3.076, 2.492, 6.366], [5.873, 3.778, 12.786], [1.871, 4.952, 9.059], [6.43, 4.784, 9.01], [0.584, 10.87, 13.381], [9.149, 4.119, 8.023], [6.411, 4.975, 17.352], [2.651, 0.53, 7.901], [1.447, 4.036, 15.688], [9.586, 7.378, 7.009], [9.504, 0.503, 5.584], [8.792, 3.213, 5.584], [6.974, 1.133, 5.394], [4.766, 2.711, 12.252], [6.045, 9.573, 6.739], [3.162, 2.488, 12.278], [5.433, 1.809, 7.282], [8.686, 4.574, 6.529], [10.165, 9.475, 15.377], [4.488, 10.459, 15.207], [3.043, 4.064, 9.775], [1.196, 0.878, 8.535], [4.699, 8.991, 15.873], [10.424, 8.464, 6.112], [7.148, 1.429, 17.399], [1.546, 10.938, 20.163], [1.327, 8.459, 20.743], [6.76, 4.985, 20.519], [10.026, 2.022, 22.697], [3.297, 5.251, 20.398], [10.42, 8.896, 18.602], [8.155, 3.298, 20.871], [5.353, 11.033, 18.105], [10.066, 4.629, 20.374], [10.253, 9.892, 20.381], [6.639, 9.563, 20.398], [6.526, 5.801, 24.085], [3.381, 9.549, 18.082], [4.778, 9.753, 24.45], [6.567, 0.969, 19.898], [4.778, 8.385, 22.979], [5.075, 5.919, 17.325], [3.022, 4.55, 22.499], [6.526, 7.269, 22.691], [10.03, 4.55, 22.502], [10.026, 5.799, 24.088], [3.024, 2.021, 22.694], [0.499, 3.128, 17.248], [4.773, 4.504, 24.45], [1.279, 9.75, 24.451], [8.475, 5.88, 20.392], [10.025, 7.269, 22.695], [6.185, 9.278, 18.429], [1.278, 4.503, 24.462], [1.275, 1.692, 24.512], [8.276, 1.696, 24.511], [1.231, 3.225, 20.902], [8.272, 6.948, 24.509], [6.533, 4.548, 22.502], [4.777, 1.694, 24.504], [1.943, 1.903, 17.911], [4.777, 3.135, 22.978], [6.534, 9.798, 22.496], [2.682, 2.319, 19.807], [1.275, 8.384, 22.976], [1.275, 6.946, 24.509], [8.277, 8.386, 22.977], [3.746, 7.614, 17.098], [6.294, 3.952, 16.125], [4.331, 3.403, 20.794], [5.123, 6.025, 20.443], [6.672, 4.052, 18.699], [10.026, 11.046, 24.082], [3.091, 9.499, 20.127], [4.076, 0.819, 19.685], [3.064, 7.16, 19.098], [3.028, 7.27, 22.695], [6.528, 11.05, 24.081], [10.028, 9.799, 22.495], [9.24, 0.7, 19.413], [8.028, 2.163, 19.092], [8.399, 8.808, 20.833], [1.275, 3.137, 22.986], [8.278, 3.139, 22.984], [3.025, 11.046, 24.081], [8.281, 4.504, 24.46], [10.178, 3.118, 13.749], [10.153, 1.605, 16.471], [3.025, 5.799, 24.086], [6.53, 2.021, 22.691], [2.833, 4.154, 18.799], [4.778, 6.946, 24.512], [8.28, 9.753, 24.452], [1.034, 7.228, 18.864], [3.025, 9.798, 22.494], [3.32, 6.562, 15.38], [10.079, 8.53, 12.949], [7.847, 8.587, 16.422], [9.794, 3.287, 18.881], [9.236, 4.121, 16.4], [9.597, 6.724, 15.777], [4.524, 7.331, 13.048], [4.7, 1.147, 16.278], [3.927, 4.362, 15.622], [10.299, 5.734, 18.144], [2.875, 10.638, 14.825], [9.131, 3.82, 11.659], [1.709, 7.798, 16.954], [8.101, 2.403, 15.326], [7.688, 6.02, 17.342], [4.832, 8.784, 20.877], [0.15, 8.995, 10.542], [1.176, 5.835, 20.39], [1.158, 10.312, 17.038], [0.989, 7.262, 14.527]]}, "notes_on_the_results": {"known_limit": "Where our DFT code holds a lanthanide's 4f shell in the core, it uses pslibrary's PAW files with an added f projector. That projector was set by agreement with VASP, so a repeat in VASP isn't wholly independent. "}, "run_times": ["melt and quench of 2 cells with the learned potential PET-MAD, 64 runs (163 atoms): 4,009 to 5,451 s each on 4 vCPUs (AMD EPYC).", "r²SCAN relaxation in our DFT code, 128 runs (163 atoms): 138 to 1,197 s each on 16 vCPUs (AMD EPYC, Intel Xeon).", "HSE06 single point in our DFT code, 4 runs (163 atoms): 580 to 788 s each on 16 vCPUs (AMD EPYC)."]}